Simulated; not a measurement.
{"formula": "La5Y11O24", "space_group": "P1", "property": "piezoelectric response", "method": {"name": "r²SCAN, from the Berry phases and stresses of strained cells, the Born charges and the vibrations at Γ, at 0 K", "program": "dft", "known_error": "In our tests of r²SCAN on three crystals like wurtzite, d₃₃ was 2 to 20% from the measured one, and a soft crystal's coefficients, or those whose electrons' and atoms' parts largely cancel, can be much further off."}, "notes": ["The coefficients are the independent ones of one domain, in Voigt's notation, with x along a and y in the plane of a and b. e is for a held strain, and d for a free crystal. Both change sign in the inverted crystal.", "The remaining notes are on the crystal's structure and ground state.", "The gap in r²SCAN is typically 20 to 30% too narrow, by our tests."], "values": {"largest_longitudinal_e_C_per_m2": 0.24, "largest_longitudinal_d_pC_per_N": 1.3, "largest_shear_d_pC_per_N": 1.3, "size_of_hydrostatic_d_pC_per_N": 0.8, "largest_longitudinal_g_mV_m_per_N": 9.9, "largest_thickness_coupling_k2_percent": 0.2, "largest_shear_thickness_coupling_k2_percent": 0.1, "largest_clamped_film_e31f_C_per_m2": 0.07, "largest_harvesting_figure_GPa": 0.04, "e_C_per_m2": {"e11": -0.04, "e12": -0.03, "e13": -0.06, "e14": 0.03, "e15": 0.03, "e16": -0.02, "e21": -0.03, "e22": -0.06, "e23": -0.1, "e24": 0.03, "e25": 0.01, "e26": -0.02, "e31": 0.04, "e32": 0.07, "e33": 0.14, "e34": -0.07, "e35": -0.04, "e36": 0.0}, "d_pC_per_N": {"d11": -0.1, "d12": 0.0, "d13": -0.2, "d14": 0.4, "d15": 0.5, "d16": -0.3, "d21": 0.1, "d22": -0.2, "d23": -0.4, "d24": 0.5, "d25": 0.1, "d26": -0.3, "d31": -0.1, "d32": 0.1, "d33": 0.7, "d34": -1.2, "d35": -0.5, "d36": 0.0}}, "structure": {"cell": {"a": 9.34, "b": 9.418, "c": 9.416, "alpha": 109.76, "beta": 109.26, "gamma": 109.17}, "sites": [["La", "1a", 0, 0, 0], ["La", "1a", 0.0267, 0.2216, 0.7461], ["La", "1a", 0.2238, 0.6963, 0.9716], ["La", "1a", 0.2813, 0.2559, 0.4734], ["La", "1a", 0.7163, 0.193, 0.9737], ["Y", "1a", 0.2466, 0.9683, 0.7136], ["Y", "1a", 0.2578, 0.4791, 0.2258], ["Y", "1a", 0.4637, 0.7229, 0.6826], ["Y", "1a", 0.498, 0.9391, 0.438], ["Y", "1a", 0.5018, 0.4409, 0.9419], ["Y", "1a", 0.5405, 0.2291, 0.2623], ["Y", "1a", 0.7435, 0.9661, 0.2191], ["Y", "1a", 0.7478, 0.4769, 0.7197], ["Y", "1a", 0.7767, 0.7494, 0.4628], ["Y", "1a", 0.9619, 0.718, 0.1874], ["Y", "1a", 0.9979, 0.5101, 0.5001], ["O", "1a", 0.0044, 0.9486, 0.7365], ["O", "1a", 0.0089, 0.9915, 0.2624], ["O", "1a", 0.0153, 0.731, 0.445], ["O", "1a", 0.2076, 0.4737, 0.4468], ["O", "1a", 0.2206, 0.716, 0.24], ["O", "1a", 0.2526, 0.2018, 0.6923], ["O", "1a", 0.2576, 0.7458, 0.7498], ["O", "1a", 0.293, 0.244, 0.217], ["O", "1a", 0.3012, 0.4862, 0.0012], ["O", "1a", 0.4726, 0.2109, 0.9951], ["O", "1a", 0.4789, 0.9753, 0.6788], ["O", "1a", 0.4868, 0.954, 0.1903], ["O", "1a", 0.5214, 0.7032, 0.4614], ["O", "1a", 0.5223, 0.5224, 0.7377], ["O", "1a", 0.5262, 0.2072, 0.4994], ["O", "1a", 0.7048, 0.6982, 0.1875], ["O", "1a", 0.7056, 0.9229, 0.9499], ["O", "1a", 0.7379, 0.5071, 0.4815], ["O", "1a", 0.7554, 0.4473, 0.956], ["O", "1a", 0.7687, 0.9986, 0.479], ["O", "1a", 0.7958, 0.242, 0.266], ["O", "1a", 0.9727, 0.4365, 0.6996], ["O", "1a", 0.9785, 0.7316, 0.9509], ["O", "1a", 0.9931, 0.2555, 0.9932]], "relaxed_in": "r²SCAN", "starting_structure": "a guess, made by putting other elements into another crystal's structure, and relaxing or resizing it with learned potentials"}, "ground_state": {"method": "r²SCAN", "program": "dft", "energy_above_hull_meV_per_atom": 24, "magnetic_order": "none"}, "notes_on_the_results": {"notes": ["Elastic constants, with the atoms free and no field: C₁₁ = 207, C₁₂ = 98.5, C₁₃ = 97.0, C₂₂ = 217, C₂₃ = 99.2, C₃₃ = 216, C₄₄ = 58.2, C₅₅ = 52.8 and C₆₆ = 53.4 GPa, among others.", "The longitudinal e is largest in size along c, which is (x, y, z) = (−0.33, −0.47, 0.82), at +0.24 C/m². Of that, −0.02 comes from the electrons with the atoms held, and +0.26 from the atoms' shifts.", "A plate's most nearly longitudinal thickness vibration has a coupling k² of up to 0.2%, with the plate's normal along (x, y, z) = (−0.30, −0.49, 0.82). Along it, the static permittivity with the cell held is 14.4, and the stiffness against stretching is 223 GPa. A shear thickness vibration's k² is up to 0.1%, with the normal along (x, y, z) = (0.07, 0.07, 0.99). Its motion is along (x, y, z) = (0.59, 0.80, −0.12), with an e of 0.08 C/m² in size and a stiffness at zero field of 64.1 GPa. The static permittivity along that normal is 14.4.", "In a film that its substrate holds in the plane, the transverse coefficient e₃₁,f, which is the charge on its faces for a stretch in the plane, is up to 0.07 C/m² in size, with the film's normal along (x, y, z) = (0.46, 0.89, 0.00). With that normal, e₃₁,f is −0.07 C/m² for a stretch along (x, y, z) = (−0.01, 0.00, 1.00), against +0.02 for one across that. Of the −0.07, +0.01 comes from the electrons with the atoms held, and −0.08 from the atoms' shifts, to which the vibration at 298 cm⁻¹ (92% O, by kinetic energy) gives −0.05. The harvesting figure e₃₁,f²/ε is under 0.1 GPa.", "In size, the largest longitudinal d is 1.3 pC/N, along (x, y, z) = (−0.26, −0.48, 0.84). The largest voltage coefficient g of a plate with electrodes on its faces, which is d over the free crystal's permittivity, both along its normal, is 9.9 mV m/N, along (x, y, z) = (−0.26, −0.48, 0.84). The largest shear coefficient of any cut is 1.3 pC/N in size, with the field along (x, y, z) = (0.00, 0.10, 0.99), and the shear in a plane that contains the field. The hydrostatic coefficient, which is the polarisation that an equal pressure on all sides gives, is 0.8 pC/N in size."]}, "run_times": {"this_property": ["r²SCAN DFPT Γ-point phonons, permittivity and Born charges with their ground state (40 atoms, 3×3×3 k-mesh, further k-points of its own for the field's response): 6.5 min on 16 vCPUs (AMD EPYC).", "r²SCAN single point with Berry-phase polarisation, 13 runs (40 atoms, 3×3×3 k-mesh): 17 to 32 s each on 16 vCPUs (AMD EPYC), summing to 5.8 min.", "Together these used 3.3 vCPU-hours."]}}